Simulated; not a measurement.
{"formula": "CaSiO3", "space_group": "P-1", "property": "point defect", "of": {"defect": "C on O's site", "site": ["O", "2i", 0.2724, 0.3208, 0.2801]}, "method": {"name": "r²SCAN supercell at one k-point, searched from several starting structures in PBEsol, relaxed in VASP, given its energies by single points in our DFT code, corrected for its size, and set against HSE06's band edges", "program": "VASP 6.6.1 for the supercells' structures, with our DFT code for their energies, our DFT code for the band edges and the permittivity, and pydefect 0.10.1 for the correction", "known_error": "Twenty-four acceptors' levels were 0.26 eV from measured ones on average, and mostly too deep; formation energies were 0.5 eV off for Schottky and Frenkel pairs, nearly all in halides, and a like calculation of neutral oxygen vacancies was 0.8 eV off. All those tests but the oxygen vacancies' had VASP's energies for the supercells, and not our DFT code's. The cells weren't relaxed again in our DFT code, which would usually change the energies only slightly. A capture's relaxation and emission peak are more sensitive to that."}, "notes": ["The remaining notes are on the crystal's structure and ground state.", "The gap in r²SCAN is typically 20 to 30% too narrow, by our tests."], "caution": "Some of these results are doubtful; see the notes after them.", "values": {"host_band_gap_eV": 6.66, "stable_charges": null, "transition_levels": [{"charges": "+4/+3", "above_valence_band_eV": 0.99, "below_conduction_band_eV": 5.68}, {"charges": "+3/+2", "above_valence_band_eV": null, "below_conduction_band_eV": null}, {"charges": "+2/+1", "above_valence_band_eV": null, "below_conduction_band_eV": null}, {"charges": "+1/0", "above_valence_band_eV": 2.76, "below_conduction_band_eV": 3.9}, {"charges": "0/-1", "above_valence_band_eV": 3.82, "below_conduction_band_eV": 2.85}, {"charges": "-1/-2", "above_valence_band_eV": 5.18, "below_conduction_band_eV": 1.48}], "formation_energy_with_fermi_level_at_valence_band_top_eV": {"+4": null, "+3": null, "+2": null, "+1": null, "0": 3.88, "-1": 7.7, "-2": 12.88}, "formation_energy_with_fermi_level_in_mid_gap_eV": 3.88, "growth_for_these_energies": {"favours_the_defect": "most", "chemical_potentials_from_elements_at_0_K_eV": {"C": 0.0, "O": -4.43}, "in_equilibrium_with": ["elemental C", "solid SiC from the Materials Project", "solid Ca₈Si₅O₁₈ from the Materials Project"]}, "unpaired_electrons": {"+4": 0, "+3": 1, "+2": 0, "+1": null, "0": 2, "-1": 1, "-2": 0}}, "structure": {"cell": {"a": 7.075, "b": 7.32, "c": 7.925, "alpha": 103.42, "beta": 95.33, "gamma": 90.05}, "sites": [["Ca", "2i", 0.0289, 0.2509, 0.0054], ["Ca", "2i", 0.2602, 0.9235, 0.6996], ["Ca", "2i", 0.2633, 0.4293, 0.7039], ["Si", "2i", 0.2302, 0.5462, 0.3152], ["Si", "2i", 0.2308, 0.1119, 0.3149], ["Si", "2i", 0.4434, 0.7763, 0.103], ["O", "2i", 0.0346, 0.5634, 0.1983], ["O", "2i", 0.0357, 0.036, 0.1963], ["O", "2i", 0.2348, 0.1266, 0.5183], ["O", "2i", 0.2358, 0.6328, 0.5199], ["O", "2i", 0.2724, 0.3208, 0.2801], ["O", "2i", 0.2998, 0.731, 0.9288], ["O", "2i", 0.3298, 0.2267, 0.9021], ["O", "2i", 0.4063, 0.6293, 0.2296], ["O", "2i", 0.4075, 0.9877, 0.2273]], "relaxed_in": "r²SCAN", "starting_structure": "a measured one from the Crystallography Open Database"}, "ground_state": {"method": "r²SCAN", "program": "our DFT code", "energy_above_hull_meV_per_atom": 0, "magnetic_order": "none"}, "notes_on_the_results": {"notes": ["Charges from +4 to −2 were calculated, in a supercell of 60 atoms whose images lie 9.5 Å apart. There, at one mean-value k-point, away from Γ, VASP relaxed 24 defect structures with PBEsol, and then, with r²SCAN, the best at each charge that the defect held. A relaxation stops, often at its first step in the second functional, once it is predicted to gain under 4 meV more in the first or 8 meV in the second, and that gain is counted. One that runs out of steps may have up to 50 meV left. The size correction (after Kumagai and Oba) uses a static permittivity of 6.8 to 7.3 by axis. Of three sites it is on the one that is lowest at a charge of −2, by 1.28 and 1.55 eV in PBEsol. Its other charges were started only there, and on another site its levels may differ. Of the nine sites that O has, only three were calculated.", "Aligned by the mean electrostatic potential, HSE06's valence-band top lies 0.80 eV below r²SCAN's, and its conduction-band bottom 0.30 eV above r²SCAN's, whose gap is 5.56 eV with the supercell's settings. Unless it is said below, a deep level stays put while those edges move, so its depth changes by that edge's shift.", "The formation energies and levels are from single points in our DFT code with r²SCAN, at the same k-point, on the structures that VASP relaxed: the perfect cell's and the defect's at charges of +4, +3, +2, +1, 0, −1 and −2. The elements' energies are our DFT code's too, as the chemical potentials are. The structures, the spins, the orbitals that decide which states count and the relaxation that follows a capture are VASP's. So are r²SCAN's own gap and band edges above, and the energy by which the perfect crystal traps a carrier, which therefore compares only roughly with the energies here.", "At a charge of −2, it has 2 Si at 1.73 Å, where O had 2 Si at 1.64 Å, and lies 0.5 Å off the site. At a charge of −1, with one unpaired electron and 68% of the atoms' spin on one C, it has 2 Si at 1.78 Å, where O had 2 Si at 1.64 Å, and lies 0.5 Å off the site. At a charge of 0, with two unpaired electrons and 71% of the atoms' spin on one C, it has 2 Si at 1.80 Å, where O had 2 Si at 1.64 Å. At a charge of +1, with one unpaired electron and 68% of the atoms' spin on one C, it has 1 O at 1.46 Å, where O had 2 Si at 1.64 Å (of which 2 Si are now 1.86 Å away), and lies 0.8 Å off the site, and one O atom has moved 0.8 Å towards the defect's site. At a charge of +3, with one unpaired electron and 64% of the atoms' spin on one C, it has 2 O at 1.38 Å, where O had 2 Si at 1.64 Å (of which 2 Si are now 1.88 to 2.41 Å away), and lies 1.4 Å off the site, and one O atom has moved 1.8 Å towards the defect's site.", "At a charge of +4 and +2 at least one starting structure didn't settle, or rearranged the whole cell, and is left out.", "Where this defect's charge is +4, +3 or +2, an atom has left its site, or a carrier lies some way off, so the defect has no clear centre. The size correction's point charge is then put at whichever of several places, among the defect's parts, makes the correction largest. One point charge describes so extended a defect only roughly, so those energies and their levels are less sure.", "The closed shell at a charge of +2 came out unstable beside a stable open one, from whose structure it wasn't started. So a lower form or spin of it may have been missed, and its energy and levels aren't settled.", "O₂ is taken as no richer than at 1000 K and 1 bar, and all else is at 0 K. With the Fermi level near enough to the valence-band top, or less than 0.22 eV below the conduction-band bottom, its energy may be below zero, and if so it would form until it had pushed the Fermi level back.", "The size correction reaches 4.6 eV, so the energy at a charge of +4 and +3 is less sure. By this method, the last hole at a charge of +4 is bound hardly more deeply, if at all, than one that traps itself in the perfect crystal, which gains 1.13 eV with its self-interaction avoided. So it may belong or pass to the host, and that charge may not be stable. Its structure at a charge of +4 and +2 isn't described here, and may differ by bonds that are broken or made. No charge more positive than +4 was calculated, though it may reach one, so a level may be missing, and the formation energy too high. Each charge's spin was chosen at a k-point that splits degenerate levels, and in PBEsol unless another came close there, so a higher one may be the true one. Only the nearest neighbours are listed, so longer bonds may be left out. HSE06 often makes so wide a gap too narrow, by a few tenths of an eV or, in the widest, by over 2 eV, so levels may lie further from one edge or both than is given, and one just inside the true gap may be missed. The edges' error also passes into the formation energies of charged states, and of those with a shallow or localised carrier.", "At one or more charges, the potentials at the distant atoms, on which the correction for the supercell's size is aligned, disagree among themselves. So that correction is unusually uncertain there, and the values that it's likeliest to spoil aren't given.", "With two or more holes, this defect may have a lower structure than the search found, since the atoms around it can then bond or move in more ways than were tried. So the values that this is likeliest to change aren't given, and the others are for the structures that were found."]}, "run_times": {"this_property": ["Our DFT code, r²SCAN single point, 9 runs: from 17 s (30 atoms, 24 k-points) to 68 s (60 atoms, 1 k-point, spin-polarised, charged cell) on 4 vCPUs, summing to 5.6 min.", "Our DFT code, HSE06 single point with band energies (30 atoms, 18 k-points, bands at 1 k-point): 2.3 min on 16 vCPUs (AMD EPYC).", "Our DFT code, r²SCAN single point with band energies (30 atoms, 48 k-points, bands at 4 k-points): 10 s on 16 vCPUs (AMD EPYC).", "Our DFT code, r²SCAN DFPT Γ-point phonons, permittivity and Born charges with their ground state (30 atoms, 24 k-points, further k-points of its own for the field's response): 79 s on 16 vCPUs (Intel Xeon).", "pydefect, finite-size charge corrections, 27 runs: 2 to 6 s each on 4 vCPUs, summing to 66 s.", "Its runs, timed or not, include those on the perfect crystal, and any on an element, but not those behind its hull of competing phases."]}}